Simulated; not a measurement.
{"formula": "ZnCr2F12", "space_group": "P-1", "property": "magnetic ground state among collinear orders", "method": {"name": "r²SCAN+U+rVV10 (U = 1 eV on Cr)", "program": "dft", "known_error": "On oxides and halides with a U in our tests, it told rightly whether a magnet has a net moment or is an antiferromagnet in 158 of 184, missed measured ordered moments by 0.3 μB on average, and gave an order to 10 of 11 that really have none. Its competing phases and elements may have used one too. Put on one zero, their energies agreed within 0.13 meV per atom in nine of ten, but about one magnetic run in fifty ended in another state."}, "notes": ["The moments are spins alone, and a site's is that within a sphere whose radius is about 0.4 of its atom's shortest bond.", "A label such as F4 counts that element's sites, in the structure's order.", "In our tests on five chlorides and bromides, the gap in r²SCAN with a U was up to 1.5 eV too narrow. We have tested no fluoride, whose gap may be several eV too narrow."], "caution": "Some of these results are doubtful; see the notes after them.", "values": {"magnetic_order": "ferromagnetic", "kind_of_order_is_decided_in_this_method": false, "net_moment_μB_per_formula_unit": 2.0, "magnetisation_T": 0.13, "site_moments_μB": {"Cr": 0.85, "F4": -0.03}, "list_of_orders": [{"order": "parallel spins", "energy_meV_per_magnetic_atom": 0}, {"order": "spins opposed in none of the Cr–Cr pairs at 4.54 Å, none at 4.72 Å, all at 4.92 Å and none at 5.02 Å", "energy_meV_per_magnetic_atom": 0.0}, {"order": "spins opposed in none of the Cr–Cr pairs at 4.54 Å, all at 4.72 Å, all at 4.92 Å and none at 5.02 Å", "energy_meV_per_magnetic_atom": 0.9}, {"order": "spins opposed in none of the Cr–Cr pairs at 4.54 Å, all at 4.72 Å, none at 4.92 Å and none at 5.02 Å", "energy_meV_per_magnetic_atom": 1.1}, {"order": "spins opposed in all of the Cr–Cr pairs at 4.54 Å, all at 4.72 Å, none at 4.92 Å and all at 5.02 Å", "energy_meV_per_magnetic_atom": 1.2}]}, "structure": {"cell": {"a": 4.799, "b": 5.157, "c": 8.349, "alpha": 105.43, "beta": 90.03, "gamma": 116.75}, "sites": [["Zn", "1a", 0, 0, 0], ["Cr", "2i", 0.2628, 0.4891, 0.7353], ["F", "2i", -0.0009, 0.2662, 0.8629], ["F", "2i", 0.0079, 0.7306, 0.4424], ["F", "2i", 0.0645, 0.7238, 0.7968], ["F", "2i", 0.4311, 0.2562, 0.7114], ["F", "2i", 0.4618, 0.2611, 0.0669], ["F", "2i", 0.5042, 0.7361, 0.6349]], "relaxed_in": "r²SCAN+U+rVV10 (U = 1 eV on Cr)", "starting_structure": "a calculated one from the Materials Project"}, "ground_state": {"method": "r²SCAN+U+rVV10", "program": "dft", "energy_above_hull_meV_per_atom": 0}, "notes_on_the_results": {"notes": ["By their coarse meshes of k-points, the list's energies can be several meV off.", "The magnetic order is undecided, since the lowest states are too close to rank with confidence. One of them has opposed spins and no net moment, and the values are for another.", "This is the lowest state found from 17 collinear starts. The list's distances and energies, per Cr, are from rougher runs with fewer k-points, on the structure relaxed from parallel spins. With the full k-points, and relaxed only where that promised a gain, the best other state lies within 0.1 meV per Cr of it. In the rougher runs, an opposed order at +1.7 meV per Cr has a gap in r²SCAN+U+rVV10 that is 0.17 eV wider than parallel spins'. The list leaves out further states, from +1.1 up.", "The electrons with a U may settle in several states, and this is the lowest that a search found in this cell."]}}